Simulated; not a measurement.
{"formula": "ScTaFe2", "space_group": "P4/mmm", "property": "electric field gradients and quadrupole couplings", "method": {"name": "r²SCAN", "program": "dft", "known_error": "In our tests on 74 crystals, none a known magnet or with a U, 83 quadrupole couplings lay typically 10% from the measured ones, but small ones can be far off, and in four salts with nearly degenerate d orbitals Fe's Mössbauer splittings were mostly 1.6 to 3 times too large."}, "notes": ["The gradients are for atoms at rest. Vzz is the tensor's principal value of largest size. A coupling is the size of eQVzz/h, for the isotope's tabulated quadrupole moment Q (Stone, IAEA, INDC(NDS)-0833, 2021).", "Spin–orbit coupling is left out, which can move the gradients at and beside Ta. In our tests it moved some heavy elements' by next to nothing, and Bi's in Bi₂Se₃ by over half.", "The gradients are those of the magnetic state, whose order, uneven filling of the orbitals or slight distortion can give a site a gradient or an asymmetry that the structure's symmetry forbids. Where it makes a site's atoms differ, the largest is given. An NQR line leaves out the hyperfine field of that order, which would split it.", "The remaining notes are on the crystal's structure and ground state.", "r²SCAN puts the magnetic metals Cr, Fe and Co too low in energy beside many of their compounds, so one that has been made can seem unstable, most of all where that element is among its competing phases."], "caution": "Some of these results are doubtful; see the notes after them.", "structure": {"cell": {"a": 4.339, "c": 3.045}, "sites": [["Sc", "1a", 0, 0, 0], ["Ta", "1c", 0.5, 0.5, 0], ["Fe", "2e", 0, 0.5, 0.5]], "relaxed_in": "r²SCAN", "starting_structure": "a calculated one from the Alexandria database"}, "values": {"sites": {"Sc": {"Vzz_1e21_V_per_m2": 1.66, "asymmetry": 0.09, "Vzz_axis": "along c", "isotope": "45Sc", "quadrupole_coupling_size_MHz": 8.83, "highest_NQR_line_MHz": 1.89}, "Ta": {"Vzz_1e21_V_per_m2": -8.32, "asymmetry": 0.18, "isotope": "181Ta", "quadrupole_coupling_size_MHz": 638, "highest_NQR_line_MHz": 136}, "Fe": {"Vzz_1e21_V_per_m2": -0.33, "asymmetry": 0.48}}}, "ground_state": {"method": "r²SCAN", "program": "dft", "energy_above_hull_meV_per_atom": 140, "magnetic_order": "antiferromagnetic"}, "notes_on_the_results": {"notes": ["At Ta and Fe, a coarser mesh of k-points may change the gradient by up to a quarter, or by 0.04 × 10²¹ V/m² where it is small.", "The remaining notes are on the crystal's structure and ground state.", "Another structure of this formula, one from Alexandria in space group P4/mmm too but with its atoms arranged differently, lies 38 meV per atom below the crystal.", "DFT often gives a metal weak moments that the real one lacks, so this one's may not be real.", "In its magnetic order, a distortion strains the crystal by up to 0.4%, which is averaged out in the structure that is given."]}, "run_times": {"this_property": ["r²SCAN single point with electric field gradients, 4 runs (8 atoms, spin-polarised): from 54 s to 5.6 min (both of those: 1,664 k-points) on 16 vCPUs, summing to 14 min."]}}